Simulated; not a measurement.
{"material": "amorphous Mg₀.₇P₀.₃O₁.₄₅ on GaN", "family": "amorphous insulators on GaN and silicon carbide", "design": {"channel": "GaN", "host": "Mg", "guest": "P", "share": 0.3, "nitrogen": 0}, "what": "one periodic stack of amorphous Mg₀.₇P₀.₃O₁.₄₅ and GaN(0001), with two interfaces", "formula": "Ga120Mg37H18N120O86P16", "method": "Quenched from the melt with the learned potential PET-MAD, and partly relaxed in r²SCAN with the channel's inner planes held. The barriers use this stack's line-up, HSE06 edges for the channel, and dielectric-dependent PBE0 edges for the vibrating glass. The channel is two mirrored halves, whose backs are capped with hydrogen and face each other across a gap.", "check_against_measurements": {"summary": "Barriers for holes were compared with 18 photoemission values from three groups, mostly of simple oxides on GaN. A change of insulator within one group's values was 0.63 eV off, against 1.03 eV for predicting no change, but among the metal oxides alone it was hardly better than predicting no change. Barriers for electrons failed the same check (1.6 eV off, no better than no change), and oxynitrides, the interface's own dipole and the other properties are unchecked.", "properties": {"barrier for holes": {"bar": "missed, with an error in a change of 0.63 eV, where 0.5 was allowed and predicting no change gives 1.03", "least_change_taken_as_resolved": "0.65 eV"}}, "failed": {"barrier for electrons": "an error in a change of 1.63 eV, against a bar of 0.50 and 1.60 for predicting no change"}}, "known_limit": "Against 12 measured cases on GaN and SiC, ten of this method's conduction edges were within about 0.8 eV, as often high as low. MgO's was about 3 eV too low, and that of an oxide of Al and Ti 1.5 eV too high. So a change in the barrier for electrons between insulators was no better than predicting none.", "caveats": ["By our own rule, a cell is partly crystallised if its cations' strongest Bragg peak is over half a perfect crystal's. Glassy ones have 0.15 to 0.4 of it, and some lie between.", "The hybrid's gaps of these glasses can miss those of real films by about 2 eV either way. Silica's is 9.9 eV against a measured 8.9 (Afanas'ev and Stesmans, 2000), and MgO's barriers on GaN are 2.3 eV for holes and 0.1 for electrons, against a measured 1.2 and 2.8 (Supardan and colleagues, 2019)."], "why_null": "On GaN, this method put the conduction edge about 3 eV too low for MgO, and 1.5 eV too high for an oxide of Al and Ti, so it gives no barrier for electrons for insulators like those.", "against_photoemission": "This very pair wasn't compared. In the check's MgO on GaN, the insulator's conduction edge over the channel's valence edge is 2.91 eV below one group's measured value, and the barrier for holes is 1.12 eV above one group's measured value. This design may miss by another amount.", "quench_ps": 13.8, "partly_crystallised": false, "strongest_bragg_peak_of_the_cations": 0.272, "barriers_ev": {"electrons": null, "holes": 1.287}, "r2scan_gap_at_one_k_point_ev": 1.164, "largest_force_left_ev_angstrom": 0.055, "structure_from_learned_potential": {"lattice_angstrom": [[9.567, 5.524, 0.0], [-9.567, 5.524, 0.0], [0.0, 0.0, 48.852]], "sites_fractional": [["Ga", 0.0046, 0.5009, 0.5755], ["Ga", 0.1711, 0.8344, 0.5729], ["Ga", 0.0026, 0.0, 0.573], ["Ga", 0.1728, 0.3383, 0.5762], ["Ga", 0.3409, 0.6687, 0.5764], ["Ga", 0.3369, 0.1652, 0.5726], ["Ga", 0.4997, 0.497, 0.5756], ["Ga", 0.6728, 0.8415, 0.5714], ["Ga", 0.5017, 0.0023, 0.5729], ["Ga", 0.6756, 0.3389, 0.5747], ["Ga", 0.8397, 0.6664, 0.5756], ["Ga", 0.841, 0.1709, 0.5721], ["N", 0.1736, 0.6682, 0.5622], ["N", 0.3369, 0.001, 0.5596], ["N", 0.1705, 0.1683, 0.5622], ["N", 0.3385, 0.5022, 0.5613], ["N", 0.5044, 0.8379, 0.561], ["N", 0.503, 0.3335, 0.5614], ["N", 0.6689, 0.6689, 0.5631], ["N", 0.8391, 0.0036, 0.5592], ["N", 0.6706, 0.1676, 0.5617], ["N", 0.8401, 0.5037, 0.5605], ["N", 0.0034, 0.834, 0.5613], ["N", 0.0066, 0.336, 0.5609], ["Ga", 0.1675, 0.666, 0.5218], ["Ga", 0.3336, 0.0001, 0.5202], ["Ga", 0.1672, 0.1678, 0.5215], ["Ga", 0.334, 0.5003, 0.5217], ["Ga", 0.4994, 0.8331, 0.5209], ["Ga", 0.5008, 0.334, 0.5213], ["Ga", 0.6668, 0.6659, 0.5218], ["Ga", 0.8342, 0.0007, 0.52], ["Ga", 0.6671, 0.1671, 0.5212], ["Ga", 0.8347, 0.5006, 0.5213], ["Ga", 0.9999, 0.8327, 0.5212], ["Ga", 0.0017, 0.3347, 0.5213], ["N", 0.0, 0.5, 0.5081], ["N", 0.1667, 0.8333, 0.5081], ["N", 0.0, 0.0, 0.5081], ["N", 0.1667, 0.3333, 0.5081], ["N", 0.3333, 0.6667, 0.5081], ["N", 0.3333, 0.1667, 0.5081], ["N", 0.5, 0.5, 0.5081], ["N", 0.6667, 0.8333, 0.5081], ["N", 0.5, 0.0, 0.5081], ["N", 0.6667, 0.3333, 0.5081], ["N", 0.8333, 0.6667, 0.5081], ["N", 0.8333, 0.1667, 0.5081], ["Ga", 0.0, 0.5, 0.468], ["Ga", 0.1667, 0.8333, 0.468], ["Ga", 0.0, 0.0, 0.468], ["Ga", 0.1667, 0.3333, 0.468], ["Ga", 0.3333, 0.6667, 0.468], ["Ga", 0.3333, 0.1667, 0.468], ["Ga", 0.5, 0.5, 0.468], ["Ga", 0.6667, 0.8333, 0.468], ["Ga", 0.5, 0.0, 0.468], ["Ga", 0.6667, 0.3333, 0.468], ["Ga", 0.8333, 0.6667, 0.468], ["Ga", 0.8333, 0.1667, 0.468], ["N", 0.1667, 0.6667, 0.4549], ["N", 0.3333, 1.0, 0.4549], ["N", 0.1667, 0.1667, 0.4549], ["N", 0.3333, 0.5, 0.4549], ["N", 0.5, 0.8333, 0.4549], ["N", 0.5, 0.3333, 0.4549], ["N", 0.6667, 0.6667, 0.4549], ["N", 0.8333, 1.0, 0.4549], ["N", 0.6667, 0.1667, 0.4549], ["N", 0.8333, 0.5, 0.4549], ["N", 0.0, 0.8333, 0.4549], ["N", 1.0, 0.3333, 0.4549], ["Ga", 0.1667, 0.6667, 0.4148], ["Ga", 0.3333, 1.0, 0.4148], ["Ga", 0.1667, 0.1667, 0.4148], ["Ga", 0.3333, 0.5, 0.4148], ["Ga", 0.5, 0.8333, 0.4148], ["Ga", 0.5, 0.3333, 0.4148], ["Ga", 0.6667, 0.6667, 0.4148], ["Ga", 0.8333, 1.0, 0.4148], ["Ga", 0.6667, 0.1667, 0.4148], ["Ga", 0.8333, 0.5, 0.4148], ["Ga", 0.0, 0.8333, 0.4148], ["Ga", 1.0, 0.3333, 0.4148], ["N", 0.0, 0.5, 0.4017], ["N", 0.1667, 0.8333, 0.4017], ["N", 0.0, 0.0, 0.4017], ["N", 0.1667, 0.3333, 0.4017], ["N", 0.3333, 0.6667, 0.4017], ["N", 0.3333, 0.1667, 0.4017], ["N", 0.5, 0.5, 0.4017], ["N", 0.6667, 0.8333, 0.4017], ["N", 0.5, 0.0, 0.4017], ["N", 0.6667, 0.3333, 0.4017], ["N", 0.8333, 0.6667, 0.4017], ["N", 0.8333, 0.1667, 0.4017], ["Ga", 0.0, 0.5, 0.3617], ["Ga", 0.1667, 0.8333, 0.3617], ["Ga", 0.0, 0.0, 0.3617], ["Ga", 0.1667, 0.3333, 0.3617], ["Ga", 0.3333, 0.6667, 0.3617], ["Ga", 0.3333, 0.1667, 0.3617], ["Ga", 0.5, 0.5, 0.3617], ["Ga", 0.6667, 0.8333, 0.3617], ["Ga", 0.5, 0.0, 0.3617], ["Ga", 0.6667, 0.3333, 0.3617], ["Ga", 0.8333, 0.6667, 0.3617], ["Ga", 0.8333, 0.1667, 0.3617], ["N", 0.1667, 0.6667, 0.3486], ["N", 0.3333, 1.0, 0.3486], ["N", 0.1667, 0.1667, 0.3486], ["N", 0.3333, 0.5, 0.3486], ["N", 0.5, 0.8333, 0.3486], ["N", 0.5, 0.3333, 0.3486], ["N", 0.6667, 0.6667, 0.3486], ["N", 0.8333, 1.0, 0.3486], ["N", 0.6667, 0.1667, 0.3486], ["N", 0.8333, 0.5, 0.3486], ["N", 0.0, 0.8333, 0.3486], ["N", 1.0, 0.3333, 0.3486], ["H", 0.3333, 1.0, 0.3277], ["H", 0.1667, 0.1667, 0.3277], ["H", 0.3333, 0.5, 0.3277], ["H", 0.5, 0.8333, 0.3277], ["H", 0.6667, 0.6667, 0.3277], ["H", 0.6667, 0.1667, 0.3277], ["H", 0.8333, 0.5, 0.3277], ["H", 0.0, 0.8333, 0.3277], ["H", 1.0, 0.3333, 0.3277], ["Ga", 0.0052, 0.5017, 0.0007], ["Ga", 0.1678, 0.835, 0.9991], ["Ga", 0.001, 0.0, 0.9998], ["Ga", 0.1754, 0.3378, 0.9996], ["Ga", 0.3332, 0.6681, 0.998], ["Ga", 0.3329, 0.169, 0.9995], ["Ga", 0.5046, 0.505, 0.9987], ["Ga", 0.6689, 0.8347, 0.9983], ["Ga", 0.5035, 0.0046, 0.003], ["Ga", 0.6681, 0.3375, 0.0076], ["Ga", 0.8327, 0.667, 0.9985], ["Ga", 0.8357, 0.1655, 0.0033], ["N", 0.1691, 0.6685, 0.0133], ["N", 0.3364, 0.0037, 0.0133], ["N", 0.1678, 0.169, 0.0135], ["N", 0.3369, 0.5045, 0.0129], ["N", 0.5015, 0.8356, 0.0121], ["N", 0.5003, 0.3355, 0.0133], ["N", 0.6693, 0.6705, 0.0132], ["N", 0.8327, 0.9988, 0.0137], ["N", 0.6707, 0.1706, 0.0147], ["N", 0.8376, 0.5017, 0.0137], ["N", 0.0001, 0.8323, 0.0126], ["N", 0.004, 0.3329, 0.0129], ["Ga", 0.1682, 0.6678, 0.0529], ["Ga", 0.3326, 0.0002, 0.0532], ["Ga", 0.1663, 0.167, 0.053], ["Ga", 0.3339, 0.501, 0.0527], ["Ga", 0.5001, 0.832, 0.0527], ["Ga", 0.4976, 0.3338, 0.0538], ["Ga", 0.6671, 0.6673, 0.0526], ["Ga", 0.8331, 0.9982, 0.0534], ["Ga", 0.6671, 0.166, 0.055], ["Ga", 0.8361, 0.5029, 0.054], ["Ga", 0.0001, 0.8331, 0.0525], ["Ga", 0.0018, 0.3339, 0.0532], ["N", 0.0, 0.5, 0.0663], ["N", 0.1667, 0.8333, 0.0663], ["N", 0.0, 0.0, 0.0663], ["N", 0.1667, 0.3333, 0.0663], ["N", 0.3333, 0.6667, 0.0663], ["N", 0.3333, 0.1667, 0.0663], ["N", 0.5, 0.5, 0.0663], ["N", 0.6667, 0.8333, 0.0663], ["N", 0.5, 0.0, 0.0663], ["N", 0.6667, 0.3333, 0.0663], ["N", 0.8333, 0.6667, 0.0663], ["N", 0.8333, 0.1667, 0.0663], ["Ga", 0.0, 0.5, 0.1063], ["Ga", 0.1667, 0.8333, 0.1063], ["Ga", 0.0, 0.0, 0.1063], ["Ga", 0.1667, 0.3333, 0.1063], ["Ga", 0.3333, 0.6667, 0.1063], ["Ga", 0.3333, 0.1667, 0.1063], ["Ga", 0.5, 0.5, 0.1063], ["Ga", 0.6667, 0.8333, 0.1063], ["Ga", 0.5, 0.0, 0.1063], ["Ga", 0.6667, 0.3333, 0.1063], ["Ga", 0.8333, 0.6667, 0.1063], ["Ga", 0.8333, 0.1667, 0.1063], ["N", 0.1667, 0.6667, 0.1194], ["N", 0.3333, 1.0, 0.1194], ["N", 0.1667, 0.1667, 0.1194], ["N", 0.3333, 0.5, 0.1194], ["N", 0.5, 0.8333, 0.1194], ["N", 0.5, 0.3333, 0.1194], ["N", 0.6667, 0.6667, 0.1194], ["N", 0.8333, 1.0, 0.1194], ["N", 0.6667, 0.1667, 0.1194], ["N", 0.8333, 0.5, 0.1194], ["N", 0.0, 0.8333, 0.1194], ["N", 1.0, 0.3333, 0.1194], ["Ga", 0.1667, 0.6667, 0.1595], ["Ga", 0.3333, 1.0, 0.1595], ["Ga", 0.1667, 0.1667, 0.1595], ["Ga", 0.3333, 0.5, 0.1595], ["Ga", 0.5, 0.8333, 0.1595], ["Ga", 0.5, 0.3333, 0.1595], ["Ga", 0.6667, 0.6667, 0.1595], ["Ga", 0.8333, 1.0, 0.1595], ["Ga", 0.6667, 0.1667, 0.1595], ["Ga", 0.8333, 0.5, 0.1595], ["Ga", 0.0, 0.8333, 0.1595], ["Ga", 1.0, 0.3333, 0.1595], ["N", 0.0, 0.5, 0.1726], ["N", 0.1667, 0.8333, 0.1726], ["N", 0.0, 0.0, 0.1726], ["N", 0.1667, 0.3333, 0.1726], ["N", 0.3333, 0.6667, 0.1726], ["N", 0.3333, 0.1667, 0.1726], ["N", 0.5, 0.5, 0.1726], ["N", 0.6667, 0.8333, 0.1726], ["N", 0.5, 0.0, 0.1726], ["N", 0.6667, 0.3333, 0.1726], ["N", 0.8333, 0.6667, 0.1726], ["N", 0.8333, 0.1667, 0.1726], ["Ga", 0.0, 0.5, 0.2127], ["Ga", 0.1667, 0.8333, 0.2127], ["Ga", 0.0, 0.0, 0.2127], ["Ga", 0.1667, 0.3333, 0.2127], ["Ga", 0.3333, 0.6667, 0.2127], ["Ga", 0.3333, 0.1667, 0.2127], ["Ga", 0.5, 0.5, 0.2127], ["Ga", 0.6667, 0.8333, 0.2127], ["Ga", 0.5, 0.0, 0.2127], ["Ga", 0.6667, 0.3333, 0.2127], ["Ga", 0.8333, 0.6667, 0.2127], ["Ga", 0.8333, 0.1667, 0.2127], ["N", 0.1667, 0.6667, 0.2258], ["N", 0.3333, 1.0, 0.2258], ["N", 0.1667, 0.1667, 0.2258], ["N", 0.3333, 0.5, 0.2258], ["N", 0.5, 0.8333, 0.2258], ["N", 0.5, 0.3333, 0.2258], ["N", 0.6667, 0.6667, 0.2258], ["N", 0.8333, 1.0, 0.2258], ["N", 0.6667, 0.1667, 0.2258], ["N", 0.8333, 0.5, 0.2258], ["N", 0.0, 0.8333, 0.2258], ["N", 1.0, 0.3333, 0.2258], ["H", 0.3333, 1.0, 0.2466], ["H", 0.1667, 0.1667, 0.2466], ["H", 0.3333, 0.5, 0.2466], ["H", 0.5, 0.8333, 0.2466], ["H", 0.6667, 0.6667, 0.2466], ["H", 0.6667, 0.1667, 0.2466], ["H", 0.8333, 0.5, 0.2466], ["H", 0.0, 0.8333, 0.2466], ["H", 1.0, 0.3333, 0.2466], ["P", 0.6848, 0.2842, 0.6736], ["P", 0.1476, 0.5653, 0.831], ["O", 0.0608, 0.3974, 0.9089], ["O", 0.5023, 0.4847, 0.6144], ["O", 0.2115, 0.2058, 0.8157], ["O", 0.0782, 0.6253, 0.8107], ["Mg", 0.3473, 0.5107, 0.6313], ["Mg", 0.127, 0.7838, 0.8466], ["O", 0.984, 0.5386, 0.7193], ["Mg", 0.6729, 0.667, 0.6243], ["O", 0.0112, 0.2285, 0.7742], ["O", 0.8187, 0.8023, 0.9132], ["O", 0.7632, 0.0559, 0.7756], ["O", 0.3269, 0.9888, 0.6535], ["O", 0.9343, 0.7209, 0.8602], ["O", 0.7689, 0.4894, 0.8798], ["O", 0.5344, 0.2532, 0.6643], ["O", 0.2137, 0.1725, 0.692], ["O", 0.6725, 0.9088, 0.8644], ["O", 0.1119, 0.7879, 0.7353], ["O", 0.5881, 0.72, 0.7034], ["O", 0.5154, 0.666, 0.9166], ["O", 0.8621, 0.8436, 0.8046], ["Mg", 0.7837, 0.4734, 0.7115], ["P", 0.682, 0.1426, 0.947], ["O", 0.9656, 0.112, 0.7114], ["Mg", 0.6674, 0.6669, 0.9428], ["O", 0.4395, 0.814, 0.7554], ["P", 0.3431, 0.0072, 0.8054], ["Mg", 0.8467, 0.5047, 0.6291], ["O", 0.9939, 0.6147, 0.9166], ["P", 0.3568, 0.2842, 0.804], ["O", 0.2773, 0.6991, 0.8414], ["O", 0.1895, 0.8558, 0.8841], ["O", 0.6675, 0.6258, 0.7834], ["O", 0.8027, 0.6262, 0.9625], ["O", 0.1853, 0.3599, 0.6129], ["Mg", 0.5632, 0.9093, 0.7844], ["O", 0.3309, 0.6671, 0.96], ["O", 0.6714, 0.8418, 0.9606], ["Mg", 0.9687, 0.7624, 0.9011], ["Mg", 0.5258, 0.4915, 0.7557], ["O", 0.3694, 0.5559, 0.6727], ["Mg", 0.516, 0.3194, 0.6281], ["O", 0.4656, 0.9793, 0.8095], ["O", 0.5414, 0.0573, 0.9638], ["O", 0.5063, 0.5109, 0.9622], ["Mg", 0.8864, 0.1739, 0.6793], ["O", 0.9807, 0.1528, 0.9192], ["Mg", 0.9295, 0.0373, 0.7519], ["O", 0.3673, 0.015, 0.7134], ["O", 0.9673, 0.992, 0.6107], ["Mg", 0.8736, 0.4951, 0.8007], ["O", 0.3027, 0.6598, 0.7169], ["Mg", 0.0225, 0.349, 0.631], ["O", 0.9979, 0.0163, 0.9632], ["Mg", 0.7708, 0.9231, 0.8285], ["O", 0.4142, 0.1738, 0.8023], ["Mg", 0.2046, 0.3926, 0.7643], ["O", 0.8506, 0.0197, 0.6529], ["Mg", 0.3366, 0.8441, 0.6971], ["O", 0.4551, 0.9592, 0.8739], ["P", 0.7856, 0.5871, 0.8562], ["O", 0.9063, 0.7003, 0.7029], ["Mg", 0.7469, 0.7069, 0.7183], ["O", 0.7139, 0.2887, 0.9397], ["O", 0.6892, 0.2723, 0.7046], ["O", 0.7055, 0.8916, 0.6111], ["O", 0.3978, 0.5652, 0.7536], ["O", 0.2446, 0.9584, 0.8292], ["Mg", 0.3447, 0.0153, 0.9479], ["O", 0.1933, 0.843, 0.9627], ["Mg", 0.1204, 0.7204, 0.7721], ["Mg", 0.3616, 0.1228, 0.6844], ["O", 0.6812, 0.3492, 0.611], ["O", 0.0049, 0.4922, 0.9633], ["O", 0.39, 0.6834, 0.6121], ["Mg", 0.9392, 0.4698, 0.8879], ["P", 0.0377, 0.6908, 0.71], ["O", 0.4592, 0.4097, 0.8204], ["Mg", 0.4997, 0.8114, 0.9372], ["O", 0.661, 0.0399, 0.9237], ["O", 0.7809, 0.4431, 0.6667], ["P", 0.34, 0.9307, 0.8955], ["O", 0.9936, 0.4859, 0.6122], ["Mg", 0.3635, 0.5217, 0.9428], ["O", 0.4683, 0.8192, 0.673], ["Mg", 0.0931, 0.2616, 0.8331], ["P", 0.9949, 0.2512, 0.8947], ["P", 0.332, 0.9928, 0.623], ["O", 0.3551, 0.3291, 0.7741], ["O", 0.1739, 0.4549, 0.8183], ["O", 0.1831, 0.3457, 0.9607], ["P", 0.8223, 0.7427, 0.7804], ["O", 0.042, 0.5054, 0.8544], ["P", 0.1288, 0.1817, 0.7153], ["Mg", 0.4781, 0.848, 0.8422], ["O", 0.2632, 0.9377, 0.7788], ["Mg", 0.6596, 0.7527, 0.8873], ["O", 0.0459, 0.3502, 0.6695], ["O", 0.8314, 0.6597, 0.6127], ["O", 0.8136, 0.1627, 0.9638], ["Mg", 0.5187, 0.849, 0.6328], ["O", 0.3199, 0.1615, 0.9627], ["O", 0.4624, 0.9811, 0.6123], ["O", 0.3719, 0.0662, 0.9095], ["Mg", 0.181, 0.4787, 0.695], ["O", 0.9134, 0.672, 0.779], ["O", 0.5773, 0.7964, 0.8146], ["Mg", 0.8473, 0.9596, 0.9376], ["O", 0.1329, 0.0956, 0.7406], ["O", 0.1982, 0.8764, 0.6101], ["O", 0.1823, 0.336, 0.7239], ["Mg", 0.0091, 0.3309, 0.9477], ["Mg", 0.8538, 0.5062, 0.9442], ["O", 0.5958, 0.7204, 0.6523], ["O", 0.8928, 0.1381, 0.8198], ["O", 0.8475, 0.3092, 0.7929], ["Mg", 0.1639, 0.6807, 0.9415], ["Mg", 0.5799, 0.6141, 0.8194], ["O", 0.8524, 0.2302, 0.8847], ["O", 0.0825, 0.2409, 0.8723], ["P", 0.8762, 0.1893, 0.7907], ["O", 0.1394, 0.7327, 0.6864], ["O", 0.7321, 0.1908, 0.66], ["O", 0.7708, 0.521, 0.8284], ["P", 0.5048, 0.7006, 0.6778], ["O", 0.3459, 0.8339, 0.9184], ["O", 0.8376, 0.8269, 0.7534], ["O", 0.8682, 0.1555, 0.6104], ["Mg", 0.2383, 0.9903, 0.7406], ["P", 0.3404, 0.6638, 0.7473], ["O", 0.6778, 0.6406, 0.8568], ["O", 0.3579, 0.1395, 0.6117], ["Mg", 0.1621, 0.1669, 0.9478], ["Mg", 0.6664, 0.0585, 0.8831], ["O", 0.2022, 0.595, 0.7641], ["P", 0.8531, 0.0169, 0.6225], ["O", 0.6576, 0.5162, 0.7296]]}, "structure_after_r2scan": {"lattice_angstrom": [[9.567, 5.524, 0.0], [-9.567, 5.524, 0.0], [0.0, 0.0, 48.852]], "sites_fractional": [["Ga", 0.0008, 0.499, 0.5758], ["Ga", 0.1674, 0.8326, 0.5723], ["Ga", 0.9995, 0.9984, 0.5734], ["Ga", 0.1701, 0.3372, 0.5762], ["Ga", 0.3379, 0.6675, 0.576], ["Ga", 0.334, 0.1635, 0.5726], ["Ga", 0.4978, 0.4962, 0.5757], ["Ga", 0.6695, 0.8394, 0.5716], ["Ga", 0.4983, 0.0005, 0.5731], ["Ga", 0.6719, 0.3368, 0.5748], ["Ga", 0.8356, 0.6642, 0.5761], ["Ga", 0.8378, 0.1689, 0.5724], ["N", 0.1699, 0.6662, 0.5621], ["N", 0.3345, 0.9998, 0.5594], ["N", 0.1676, 0.1666, 0.5624], ["N", 0.3362, 0.5009, 0.5613], ["N", 0.502, 0.837, 0.5609], ["N", 0.4999, 0.3321, 0.5614], ["N", 0.6664, 0.6676, 0.5628], ["N", 0.8364, 0.0021, 0.5594], ["N", 0.6679, 0.1657, 0.5618], ["N", 0.8369, 0.5021, 0.5607], ["N", 0.9995, 0.8322, 0.5614], ["N", 0.0034, 0.3342, 0.561], ["Ga", 0.167, 0.6655, 0.5219], ["Ga", 0.3336, 0.0001, 0.5202], ["Ga", 0.1667, 0.1676, 0.5217], ["Ga", 0.3338, 0.5001, 0.5218], ["Ga", 0.4993, 0.8333, 0.521], ["Ga", 0.5004, 0.3339, 0.5214], ["Ga", 0.6666, 0.6658, 0.5219], ["Ga", 0.834, 0.0006, 0.5202], ["Ga", 0.6668, 0.1669, 0.5214], ["Ga", 0.8344, 0.5006, 0.5215], ["Ga", 0.9991, 0.8325, 0.5213], ["Ga", 0.0014, 0.3345, 0.5214], ["N", 0.0, 0.5, 0.5081], ["N", 0.1667, 0.8333, 0.5081], ["N", 0.0, 0.0, 0.5081], ["N", 0.1667, 0.3333, 0.5081], ["N", 0.3333, 0.6667, 0.5081], ["N", 0.3333, 0.1667, 0.5081], ["N", 0.5, 0.5, 0.5081], ["N", 0.6667, 0.8333, 0.5081], ["N", 0.5, 0.0, 0.5081], ["N", 0.6667, 0.3333, 0.5081], ["N", 0.8333, 0.6667, 0.5081], ["N", 0.8333, 0.1667, 0.5081], ["Ga", 0.0, 0.5, 0.468], ["Ga", 0.1667, 0.8333, 0.468], ["Ga", 0.0, 0.0, 0.468], ["Ga", 0.1667, 0.3333, 0.468], ["Ga", 0.3333, 0.6667, 0.468], ["Ga", 0.3333, 0.1667, 0.468], ["Ga", 0.5, 0.5, 0.468], ["Ga", 0.6667, 0.8333, 0.468], ["Ga", 0.5, 0.0, 0.468], ["Ga", 0.6667, 0.3333, 0.468], ["Ga", 0.8333, 0.6667, 0.468], ["Ga", 0.8333, 0.1667, 0.468], ["N", 0.1667, 0.6667, 0.4549], ["N", 0.3333, 1.0, 0.4549], ["N", 0.1667, 0.1667, 0.4549], ["N", 0.3333, 0.5, 0.4549], ["N", 0.5, 0.8333, 0.4549], ["N", 0.5, 0.3333, 0.4549], ["N", 0.6667, 0.6667, 0.4549], ["N", 0.8333, 1.0, 0.4549], ["N", 0.6667, 0.1667, 0.4549], ["N", 0.8333, 0.5, 0.4549], ["N", 0.0, 0.8333, 0.4549], ["N", 1.0, 0.3333, 0.4549], ["Ga", 0.1667, 0.6667, 0.4148], ["Ga", 0.3333, 1.0, 0.4148], ["Ga", 0.1667, 0.1667, 0.4148], ["Ga", 0.3333, 0.5, 0.4148], ["Ga", 0.5, 0.8333, 0.4148], ["Ga", 0.5, 0.3333, 0.4148], ["Ga", 0.6667, 0.6667, 0.4148], ["Ga", 0.8333, 1.0, 0.4148], ["Ga", 0.6667, 0.1667, 0.4148], ["Ga", 0.8333, 0.5, 0.4148], ["Ga", 0.0, 0.8333, 0.4148], ["Ga", 1.0, 0.3333, 0.4148], ["N", 0.0, 0.5, 0.4017], ["N", 0.1667, 0.8333, 0.4017], ["N", 0.0, 0.0, 0.4017], ["N", 0.1667, 0.3333, 0.4017], ["N", 0.3333, 0.6667, 0.4017], ["N", 0.3333, 0.1667, 0.4017], ["N", 0.5, 0.5, 0.4017], ["N", 0.6667, 0.8333, 0.4017], ["N", 0.5, 0.0, 0.4017], ["N", 0.6667, 0.3333, 0.4017], ["N", 0.8333, 0.6667, 0.4017], ["N", 0.8333, 0.1667, 0.4017], ["Ga", 0.0, 0.5, 0.3617], ["Ga", 0.1667, 0.8333, 0.3617], ["Ga", 0.0, 0.0, 0.3617], ["Ga", 0.1667, 0.3333, 0.3617], ["Ga", 0.3333, 0.6667, 0.3617], ["Ga", 0.3333, 0.1667, 0.3617], ["Ga", 0.5, 0.5, 0.3617], ["Ga", 0.6667, 0.8333, 0.3617], ["Ga", 0.5, 0.0, 0.3617], ["Ga", 0.6667, 0.3333, 0.3617], ["Ga", 0.8333, 0.6667, 0.3617], ["Ga", 0.8333, 0.1667, 0.3617], ["N", 0.1667, 0.6667, 0.3486], ["N", 0.3333, 1.0, 0.3486], ["N", 0.1667, 0.1667, 0.3486], ["N", 0.3333, 0.5, 0.3486], ["N", 0.5, 0.8333, 0.3486], ["N", 0.5, 0.3333, 0.3486], ["N", 0.6667, 0.6667, 0.3486], ["N", 0.8333, 1.0, 0.3486], ["N", 0.6667, 0.1667, 0.3486], ["N", 0.8333, 0.5, 0.3486], ["N", 0.0, 0.8333, 0.3486], ["N", 1.0, 0.3333, 0.3486], ["H", 0.3333, 1.0, 0.3277], ["H", 0.1667, 0.1667, 0.3277], ["H", 0.3333, 0.5, 0.3277], ["H", 0.5, 0.8333, 0.3277], ["H", 0.6667, 0.6667, 0.3277], ["H", 0.6667, 0.1667, 0.3277], ["H", 0.8333, 0.5, 0.3277], ["H", 0.0, 0.8333, 0.3277], ["H", 1.0, 0.3333, 0.3277], ["Ga", 0.0022, 0.4995, 0.0004], ["Ga", 0.1644, 0.8321, 0.9991], ["Ga", 0.998, 0.9979, 0.9996], ["Ga", 0.1723, 0.3355, 0.9992], ["Ga", 0.3302, 0.6661, 0.9979], ["Ga", 0.3299, 0.1666, 0.9993], ["Ga", 0.5016, 0.5029, 0.9987], ["Ga", 0.666, 0.8327, 0.9981], ["Ga", 0.5002, 0.0027, 0.0029], ["Ga", 0.6659, 0.336, 0.007], ["Ga", 0.8294, 0.6646, 0.9984], ["Ga", 0.8319, 0.1631, 0.0028], ["N", 0.1663, 0.6661, 0.0132], ["N", 0.3333, 0.0014, 0.0133], ["N", 0.1652, 0.1672, 0.0133], ["N", 0.3338, 0.5023, 0.0128], ["N", 0.4989, 0.834, 0.012], ["N", 0.4978, 0.3333, 0.0131], ["N", 0.6666, 0.6687, 0.0131], ["N", 0.8301, 0.9972, 0.0135], ["N", 0.668, 0.169, 0.0146], ["N", 0.8354, 0.5003, 0.0136], ["N", 0.9971, 0.8304, 0.0125], ["N", 0.0009, 0.3304, 0.0126], ["Ga", 0.1677, 0.6674, 0.0527], ["Ga", 0.3322, 1.0, 0.0531], ["Ga", 0.166, 0.1669, 0.0528], ["Ga", 0.3333, 0.5006, 0.0525], ["Ga", 0.4998, 0.8318, 0.0525], ["Ga", 0.4973, 0.3335, 0.0535], ["Ga", 0.6669, 0.6673, 0.0525], ["Ga", 0.8328, 0.9981, 0.0531], ["Ga", 0.6669, 0.166, 0.0547], ["Ga", 0.8357, 0.5026, 0.0538], ["Ga", 0.9995, 0.8328, 0.0524], ["Ga", 0.0015, 0.3335, 0.053], ["N", 0.0, 0.5, 0.0663], ["N", 0.1667, 0.8333, 0.0663], ["N", 0.0, 0.0, 0.0663], ["N", 0.1667, 0.3333, 0.0663], ["N", 0.3333, 0.6667, 0.0663], ["N", 0.3333, 0.1667, 0.0663], ["N", 0.5, 0.5, 0.0663], ["N", 0.6667, 0.8333, 0.0663], ["N", 0.5, 0.0, 0.0663], ["N", 0.6667, 0.3333, 0.0663], ["N", 0.8333, 0.6667, 0.0663], ["N", 0.8333, 0.1667, 0.0663], ["Ga", 0.0, 0.5, 0.1063], ["Ga", 0.1667, 0.8333, 0.1063], ["Ga", 0.0, 0.0, 0.1063], ["Ga", 0.1667, 0.3333, 0.1063], ["Ga", 0.3333, 0.6667, 0.1063], ["Ga", 0.3333, 0.1667, 0.1063], ["Ga", 0.5, 0.5, 0.1063], ["Ga", 0.6667, 0.8333, 0.1063], ["Ga", 0.5, 0.0, 0.1063], ["Ga", 0.6667, 0.3333, 0.1063], ["Ga", 0.8333, 0.6667, 0.1063], ["Ga", 0.8333, 0.1667, 0.1063], ["N", 0.1667, 0.6667, 0.1194], ["N", 0.3333, 1.0, 0.1194], ["N", 0.1667, 0.1667, 0.1194], ["N", 0.3333, 0.5, 0.1194], ["N", 0.5, 0.8333, 0.1194], ["N", 0.5, 0.3333, 0.1194], ["N", 0.6667, 0.6667, 0.1194], ["N", 0.8333, 1.0, 0.1194], ["N", 0.6667, 0.1667, 0.1194], ["N", 0.8333, 0.5, 0.1194], ["N", 0.0, 0.8333, 0.1194], ["N", 1.0, 0.3333, 0.1194], ["Ga", 0.1667, 0.6667, 0.1595], ["Ga", 0.3333, 1.0, 0.1595], ["Ga", 0.1667, 0.1667, 0.1595], ["Ga", 0.3333, 0.5, 0.1595], ["Ga", 0.5, 0.8333, 0.1595], ["Ga", 0.5, 0.3333, 0.1595], ["Ga", 0.6667, 0.6667, 0.1595], ["Ga", 0.8333, 1.0, 0.1595], ["Ga", 0.6667, 0.1667, 0.1595], ["Ga", 0.8333, 0.5, 0.1595], ["Ga", 0.0, 0.8333, 0.1595], ["Ga", 1.0, 0.3333, 0.1595], ["N", 0.0, 0.5, 0.1726], ["N", 0.1667, 0.8333, 0.1726], ["N", 0.0, 0.0, 0.1726], ["N", 0.1667, 0.3333, 0.1726], ["N", 0.3333, 0.6667, 0.1726], ["N", 0.3333, 0.1667, 0.1726], ["N", 0.5, 0.5, 0.1726], ["N", 0.6667, 0.8333, 0.1726], ["N", 0.5, 0.0, 0.1726], ["N", 0.6667, 0.3333, 0.1726], ["N", 0.8333, 0.6667, 0.1726], ["N", 0.8333, 0.1667, 0.1726], ["Ga", 0.0, 0.5, 0.2127], ["Ga", 0.1667, 0.8333, 0.2127], ["Ga", 0.0, 0.0, 0.2127], ["Ga", 0.1667, 0.3333, 0.2127], ["Ga", 0.3333, 0.6667, 0.2127], ["Ga", 0.3333, 0.1667, 0.2127], ["Ga", 0.5, 0.5, 0.2127], ["Ga", 0.6667, 0.8333, 0.2127], ["Ga", 0.5, 0.0, 0.2127], ["Ga", 0.6667, 0.3333, 0.2127], ["Ga", 0.8333, 0.6667, 0.2127], ["Ga", 0.8333, 0.1667, 0.2127], ["N", 0.1667, 0.6667, 0.2258], ["N", 0.3333, 1.0, 0.2258], ["N", 0.1667, 0.1667, 0.2258], ["N", 0.3333, 0.5, 0.2258], ["N", 0.5, 0.8333, 0.2258], ["N", 0.5, 0.3333, 0.2258], ["N", 0.6667, 0.6667, 0.2258], ["N", 0.8333, 1.0, 0.2258], ["N", 0.6667, 0.1667, 0.2258], ["N", 0.8333, 0.5, 0.2258], ["N", 0.0, 0.8333, 0.2258], ["N", 1.0, 0.3333, 0.2258], ["H", 0.3333, 1.0, 0.2466], ["H", 0.1667, 0.1667, 0.2466], ["H", 0.3333, 0.5, 0.2466], ["H", 0.5, 0.8333, 0.2466], ["H", 0.6667, 0.6667, 0.2466], ["H", 0.6667, 0.1667, 0.2466], ["H", 0.8333, 0.5, 0.2466], ["H", 0.0, 0.8333, 0.2466], ["H", 1.0, 0.3333, 0.2466], ["P", 0.6554, 0.2663, 0.6742], ["P", 0.1218, 0.5474, 0.8296], ["O", 0.0463, 0.3873, 0.9082], ["O", 0.4984, 0.4843, 0.6144], ["O", 0.1837, 0.1869, 0.8159], ["O", 0.0496, 0.6071, 0.8101], ["Mg", 0.3432, 0.5106, 0.631], ["Mg", 0.1054, 0.7684, 0.8456], ["O", 0.9517, 0.5265, 0.7193], ["Mg", 0.6683, 0.6669, 0.6261], ["O", 0.9824, 0.2137, 0.7741], ["O", 0.8073, 0.793, 0.913], ["O", 0.7361, 0.0377, 0.776], ["O", 0.3117, 0.9793, 0.653], ["O", 0.9136, 0.7035, 0.8597], ["O", 0.7507, 0.4771, 0.8808], ["O", 0.5075, 0.2421, 0.6647], ["O", 0.1786, 0.1577, 0.6913], ["O", 0.6527, 0.8954, 0.8644], ["O", 0.0789, 0.7755, 0.7346], ["O", 0.5621, 0.7098, 0.7038], ["O", 0.5051, 0.6593, 0.9169], ["O", 0.8329, 0.8249, 0.8049], ["Mg", 0.752, 0.4576, 0.7119], ["P", 0.672, 0.1356, 0.9468], ["O", 0.9337, 0.0991, 0.7115], ["Mg", 0.6588, 0.6605, 0.9425], ["O", 0.4166, 0.7995, 0.7544], ["P", 0.317, 0.9913, 0.8045], ["Mg", 0.8368, 0.4959, 0.63], ["O", 0.982, 0.605, 0.9161], ["P", 0.3286, 0.2671, 0.8041], ["O", 0.249, 0.6822, 0.8405], ["O", 0.1703, 0.84, 0.8834], ["O", 0.6375, 0.6075, 0.7837], ["O", 0.794, 0.6192, 0.9626], ["O", 0.181, 0.3589, 0.6129], ["Mg", 0.5371, 0.8891, 0.7842], ["O", 0.3241, 0.6625, 0.9601], ["O", 0.6653, 0.8368, 0.9604], ["Mg", 0.9543, 0.7504, 0.9], ["Mg", 0.4942, 0.4754, 0.7557], ["O", 0.3484, 0.5444, 0.6724], ["Mg", 0.5084, 0.3168, 0.6284], ["O", 0.4389, 0.9624, 0.8085], ["O", 0.5322, 0.0519, 0.964], ["O", 0.4988, 0.5057, 0.9624], ["Mg", 0.8594, 0.1624, 0.6793], ["O", 0.9697, 0.1449, 0.9192], ["Mg", 0.8982, 0.0217, 0.7519], ["O", 0.3319, 0.0002, 0.7118], ["O", 0.9608, 0.9889, 0.6109], ["Mg", 0.844, 0.4774, 0.8003], ["O", 0.2745, 0.6464, 0.7161], ["Mg", 0.0168, 0.344, 0.631], ["O", 0.9923, 0.0112, 0.963], ["Mg", 0.7452, 0.9087, 0.8282], ["O", 0.3871, 0.1577, 0.8014], ["Mg", 0.1756, 0.3795, 0.765], ["O", 0.8379, 0.0113, 0.653], ["Mg", 0.3051, 0.8307, 0.696], ["O", 0.4354, 0.9482, 0.8734], ["P", 0.7637, 0.5703, 0.8566], ["O", 0.8744, 0.6869, 0.7016], ["Mg", 0.7178, 0.6925, 0.7188], ["O", 0.7037, 0.2819, 0.9399], ["O", 0.6609, 0.2574, 0.7051], ["O", 0.6984, 0.8853, 0.6111], ["O", 0.3666, 0.5484, 0.7526], ["O", 0.22, 0.943, 0.8285], ["Mg", 0.3353, 0.0081, 0.9474], ["O", 0.1858, 0.8362, 0.9627], ["Mg", 0.0902, 0.7062, 0.7712], ["Mg", 0.3284, 0.1108, 0.6836], ["O", 0.6719, 0.3433, 0.611], ["O", 0.9975, 0.4862, 0.963], ["O", 0.3846, 0.6824, 0.6117], ["Mg", 0.9235, 0.4583, 0.8873], ["P", 0.0055, 0.6775, 0.7094], ["O", 0.4315, 0.3911, 0.8208], ["Mg", 0.49, 0.8062, 0.9367], ["O", 0.6463, 0.0323, 0.9235], ["O", 0.7548, 0.4238, 0.6664], ["P", 0.3202, 0.9181, 0.8949], ["O", 0.9838, 0.4789, 0.6123], ["Mg", 0.3568, 0.5171, 0.9428], ["O", 0.4423, 0.8066, 0.6727], ["Mg", 0.0674, 0.2486, 0.8324], ["P", 0.9794, 0.24, 0.8943], ["P", 0.3228, 0.9883, 0.6227], ["O", 0.3256, 0.3148, 0.7745], ["O", 0.1516, 0.4409, 0.816], ["O", 0.176, 0.3403, 0.9604], ["P", 0.792, 0.7251, 0.7806], ["O", 0.0179, 0.4793, 0.853], ["P", 0.0968, 0.1671, 0.7152], ["Mg", 0.4502, 0.8322, 0.8417], ["O", 0.2357, 0.9223, 0.778], ["Mg", 0.6456, 0.7428, 0.8872], ["O", 0.0204, 0.3372, 0.6695], ["O", 0.8218, 0.6528, 0.6132], ["O", 0.8038, 0.1556, 0.9635], ["Mg", 0.5086, 0.8469, 0.6335], ["O", 0.3121, 0.1549, 0.9625], ["O", 0.4537, 0.977, 0.6122], ["O", 0.3476, 0.0522, 0.909], ["Mg", 0.1582, 0.4633, 0.6949], ["O", 0.8828, 0.6543, 0.7788], ["O", 0.5503, 0.7789, 0.815], ["Mg", 0.8414, 0.9516, 0.9372], ["O", 0.1013, 0.0803, 0.7402], ["O", 0.1902, 0.8731, 0.6093], ["O", 0.1524, 0.3214, 0.724], ["Mg", 0.0009, 0.3243, 0.947], ["Mg", 0.8442, 0.4988, 0.9439], ["O", 0.5754, 0.7119, 0.6527], ["O", 0.8664, 0.1241, 0.8198], ["O", 0.8159, 0.291, 0.7927], ["Mg", 0.1536, 0.6737, 0.9409], ["Mg", 0.5537, 0.5961, 0.8201], ["O", 0.8353, 0.217, 0.8851], ["O", 0.0633, 0.2271, 0.8716], ["P", 0.8477, 0.1732, 0.7907], ["O", 0.1071, 0.7173, 0.6857], ["O", 0.6954, 0.1662, 0.6609], ["O", 0.7446, 0.4998, 0.8293], ["P", 0.4809, 0.6902, 0.678], ["O", 0.3315, 0.8242, 0.9179], ["O", 0.8062, 0.8101, 0.7538], ["O", 0.8608, 0.1508, 0.6107], ["Mg", 0.2085, 0.9769, 0.74], ["P", 0.3132, 0.6504, 0.7465], ["O", 0.6566, 0.6243, 0.8573], ["O", 0.3506, 0.136, 0.6116], ["Mg", 0.1554, 0.1616, 0.9471], ["Mg", 0.6486, 0.047, 0.8824], ["O", 0.1759, 0.586, 0.7634], ["P", 0.845, 0.0115, 0.6227], ["O", 0.6262, 0.5014, 0.7295]]}, "definitions": "The barrier for holes is the channel's valence edge less the insulator's, and that for electrons is the insulator's conduction edge less the channel's. By our own rule, the glass's valence edge passes over one filled level for every 20 anions, which in oxides usually puts it 0.2 to 0.7 eV under the highest, and with nitrogen can put it further. Its conduction edge passes over up to as many empty levels that are spread over fewer than ten atoms.", "run_times": ["r²SCAN and HSE06 on the channel's crystal (4 atoms): 11 s on 16 vCPUs (Intel Xeon).", "melt, quench and vibrations of the glass with PET-MAD, 6 runs (115 atoms): 2,301 to 2,423 s each on 4 vCPUs (AMD EPYC).", "r²SCAN relaxation of the glass in the DFT code, 6 runs (115 atoms): 158 to 1,501 s each on 16 vCPUs (Intel Xeon).", "levels of the glass in the DFT code, once with HSE06 and twice with dielectric-dependent PBE0, 6 runs (115 atoms): 297 to 558 s each on 16 vCPUs (Intel Xeon).", "melt and quench of the insulator on the channel with PET-MAD, 10 runs (307 atoms): 1,488 to 4,299 s each on 16 vCPUs (AMD EPYC).", "r²SCAN relaxation of the stack in the DFT code, 10 runs (397 atoms): 454 to 1,631 s each on 16 vCPUs (Intel Xeon)."]}